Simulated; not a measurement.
{"formula": "Sc3PdGa3Si2", "space_group": "P-62m", "property": "orbital make-up of the electronic states", "method": {"name": "r²SCAN, with Löwdin's projections of the states", "program": "our DFT code", "known_error": "In our tests on 61 crystals, our DFT code and VASP agreed within 0.05 eV on a centre and 1 point on a share nine times in ten, but another choice of orbitals often changes a share by 10 to 60% of itself, and typically moves a centre by 0.1 eV, or by 0.3 for an early metal's d and 0.7 for a metal's p."}, "notes": ["Our DFT code projects the states on free atoms' orbitals, made orthogonal by Löwdin's method, and our own script averages over energy, so counts and shares are approximate.", "A shell's centre is the mean energy of the middle 80% of its filled states, over all its element's atoms, and its marks are the means around their 10% and 90% points. Its count includes its share of the bonds, so a formally empty shell has one too.", "Energies are from the Fermi level, and states are counted down to −12 eV, or −17 for Sc 3d, Ga 4s, Ga 4p and Si 3p. A shell may have gaps between its marks, so its centre is a mean and needn't be a level. Weight in a distant band can pull a mark far out, and the centre too.", "Densities of states are of both spins, and are converged to about 5%, except beside narrow peaks and in dips. Those at the Fermi level are averaged over about 0.1 eV, so beside a steep edge they take in its tail.", "The rest of the states lies in shells that aren't named, such as most elements' outer s, or in no orbital, as between the atoms. Most metals' empty p shells aren't projected on, so their neighbours' counts and shares take in part of that weight.", "The d shell of Sc is wide enough to take in part of the neighbours' states, so its weight in the filled states and at the Fermi level can be too high."], "structure": {"cell": {"a": 6.582, "c": 4.044}, "sites": [["Sc", "3f", 0.4212, 0, 0], ["Pd", "1a", 0, 0, 0], ["Ga", "3g", 0.7516, 0, 0.5], ["Si", "2d", "1/3", "2/3", 0.5]], "relaxed_in": "r²SCAN", "starting_structure": "a calculated one from the Alexandria database"}, "values": {"filled_shells": {"Sc 3d": {"electrons_per_atom": 1.9, "centre_eV": -2.4, "lower_mark_eV": -6.7, "upper_mark_eV": -0.3}, "Pd 4d": {"electrons_per_atom": 9.2, "centre_eV": -4.35, "lower_mark_eV": -5.6, "upper_mark_eV": -3.0}, "Ga 4s": {"electrons_per_atom": 1.0, "centre_eV": -7.69, "lower_mark_eV": -10.7, "upper_mark_eV": -2.7}, "Ga 4p": {"electrons_per_atom": 2.4, "centre_eV": -4.12, "lower_mark_eV": -8.9, "upper_mark_eV": -1.2}, "Si 3p": {"electrons_per_atom": 3.1, "centre_eV": -3.69, "lower_mark_eV": -7.5, "upper_mark_eV": -1.8}}, "states_at_the_fermi_level_per_eV_per_atom": 0.41, "mean_states_per_eV_per_atom_in_ranges_from_the_fermi_level": {"−1.5 to 0 eV": 0.28, "−0.3 to 0 eV": 0.4, "0 to 0.3 eV": 0.45, "0 to 1.5 eV": 0.61}, "shares_at_the_fermi_level_percent": {"Sc 3d": 53, "Ga 4p": 17, "Si 3p": 8, "Pd 4d": 7, "Ga 4s": 5, "the rest": 8}, "states_at_the_fermi_level_per_eV_per_atom_of_its_element": {"Sc 3d": 0.66, "Pd 4d": 0.27, "Ga 4s": 0.066, "Ga 4p": 0.21, "Si 3p": 0.15}}, "ground_state": {"method": "r²SCAN", "program": "our DFT code", "energy_above_hull_meV_per_atom": 22, "magnetic_order": "none"}, "notes_on_the_results": {"notes": ["Within 1.5 eV of the Fermi level the density of states, per eV and atom and averaged over about 0.1 eV, is highest (1.00) at +1.00 eV. Within 1.5 eV of the Fermi level it is lowest (0.16) at −0.95 eV."]}, "run_times": {"this_property": ["Our DFT code, r²SCAN single point with density of states (9 atoms, 324 k-points, 2,304-point k-mesh for the density of states): 21 s on 16 vCPUs (AMD EPYC)."]}}